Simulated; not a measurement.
{"formula": "Pt3Ge", "space_group": "I4/mcm", "property": "surface energy and work function", "of": {"face": "(0 0 1)", "terminations": ["2 Pt, with PtGe at 2.00 Å beneath it as cut", "PtGe, with 2 Pt at 2.00 Å beneath it as cut"]}, "method": {"name": "r²SCAN on a slab", "program": "dft", "known_error": "In our r²SCAN tests, work functions were 0.2 eV too low on average and up to 0.7 (37 faces of 16 crystals), and five elements' mean surface energies within 21% of measurement; compounds' are untested."}, "notes": ["The surface stress is rough: in our test on one face of a metal, it went from 0.8 to 1.9 N/m with the mesh and the thickness.", "The slab's two sides differ, so its energy and stress are their means, and any pair of numbers is in the order of the terminations.", "The slab is bare and stoichiometric. A learned potential (PET-OMat) chose its cut and starting positions, from which r²SCAN relaxed it, with its middle held. A reconstruction may have been missed, and no other thickness was tried.", "The values leave out spin–orbit coupling.", "The remaining notes are on the crystal's structure and ground state.", "A real form can lie above another if it is made at high pressure or temperature. DFT can also misrank two forms, as r²SCAN puts rutile above anatase, and hcp Co above bcc."], "caution": "The crystal's structure or ground state is in some doubt; see the notes after the results.", "structure": {"cell": {"a": 5.531, "c": 7.989}, "sites": [["Pt", "4a", 0, 0, 0.25], ["Pt", "8h", 0.1914, 0.6914, 0], ["Ge", "4b", 0, 0.5, 0.25]], "relaxed_in": "r²SCAN", "starting_structure": "a calculated one from the Materials Project", "slab": {"atoms": 24, "thickness_A": 12.0, "surface_cell": {"a": 5.53, "b": 5.53, "gamma": 90.0}}}, "values": {"mean_surface_energy_J_per_m2": 1.85, "work_function_eV": [5.33, 4.87], "mean_tensile_surface_stress_averaged_over_directions_N_per_m": 4.1, "outer_atoms_move_out_from_slab_middle_A": [{"Pt": -0.05}, {"Pt": -0.1, "Ge": 0.13}]}, "ground_state": {"method": "r²SCAN", "program": "dft", "energy_above_hull_meV_per_atom": 13, "magnetic_order": "none"}, "notes_on_the_results": {"notes": ["The cut breaks 26.2 Pt–Pt (2.83 Å) and 13.1 Pt–Ge (2.50 Å) bonds per nm², besides 13.1 Pt–Ge (3.13 Å) contacts, for the two new faces together.", "Another cut of this face gives 1.72 J/m².", "The remaining notes are on the crystal's structure and ground state.", "Another structure of this formula, one built by analogy with a form of Pt₃Si, in space group C2/m, lies 11 meV per atom below the crystal.", "Spin–orbit coupling takes the ground state's density of states at the Fermi level from 0.17 to 0.20 per eV per atom."]}, "run_times": {"this_property": ["The learned potential PET-OMat, first guess at the structure, which DFT may not use (8 atoms): 7 s on 4 vCPUs (Intel Xeon).", "The learned potential PET-OMat, screening and relaxations of candidate slabs, 3 runs (at most 112 atoms): from 41 s (1 face) to 3.2 min (12 faces) on 16 vCPUs, summing to 5.0 min.", "r²SCAN relaxation in a fixed cell, 5 runs (cell with vacuum): from 57 s to 3.7 min (both of those: 24 atoms, 49 k-points, 4 steps) on 16 vCPUs, summing to 12 min.", "r²SCAN single point, 6 runs: from 25 s to 68 s (both of those: 24 atoms, 100 k-points, cell with vacuum) on 16 vCPUs (AMD EPYC), summing to 4.4 min.", "r²SCAN single point, 3 runs (8 atoms): from 40 s (1,700 k-points) to 62 s (1,500 k-points) on 4 vCPUs (AMD EPYC), summing to 2.4 min.", "Together these used 6.0 vCPU-hours.", "These runs were for 5 cuts of its faces together."]}}